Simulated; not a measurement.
{"formula": "SnMo(PO4)2", "space_group": "C2/m", "property": "effective masses", "method": {"name": "r²SCAN+U without spin–orbit coupling or phonons, as the bare bands' conductivity masses, averaged over each edge's carriers at 300 K", "program": "The DFT code and BoltzTraP2 26.3.1"}, "notes": ["A carrier's mass is the harmonic mean over directions.", "The distance to the next band is the least at one k-point, among the states within 0.1 eV of the edge.", "The masses are averaged over magnetic domains.", "Spin–orbit coupling on its heavy atoms can change the masses markedly.", "The moments are held in their order, which a real crystal may have lost at 300 K. Another order, even of nearly the same energy, can halve or double a heavy mass.", "Values are capped at 50 mₑ. A heavier mass is only rough, and the interpolation's noise can make it far too light.", "These masses can depend strongly on the U, and with the same U two codes differed by a quarter in one of our tests. Real carriers in such a crystal may hop as small polarons, which are left out.", "The remaining notes are on the crystal's structure and ground state.", "The gap in r²SCAN+U may be too narrow, but a U on Mo or W can also open a gap in a crystal that is really a metal.", "r²SCAN+U can choose the wrong magnetic order, or give one to a crystal that really has none."], "caution": "Some of these results are doubtful; see the notes after them.", "structure": {"cell": {"a": 8.051, "b": 5.332, "c": 7.435, "beta": 92.46}, "sites": [["Sn", "2a", 0, 0, 0], ["Mo", "2c", 0, 0, 0.5], ["P", "4i", 0.3646, 0, 0.7215], ["O", "4i", 0.2396, 0, 0.5574], ["O", "4i", 0.2905, 0, 0.9039], ["O", "8j", 0.0264, 0.2616, 0.2984]], "relaxed_in": "r²SCAN+U (U = 2.7 eV on Mo)", "starting_structure": "a calculated one from the Alexandria database"}, "values": {"electron_mass_mₑ": 11, "electron_masses_by_direction_mₑ": {"along a": 5.5, "along b": 13, "along c": "over 50"}, "electron_density_of_states_mass_mₑ": 12, "effective_density_of_conduction_states_at_300_K_per_cm3": 9.9e+20, "distance_to_the_next_conduction_band_of_its_spin_eV": 1.18, "hole_mass_mₑ": 3.3, "hole_masses_by_direction_mₑ": {"at 11° from c": 2.2, "along b": 3.8, "at 11° from the normal to the bc plane": 4.9}, "hole_density_of_states_mass_mₑ": 2.7, "effective_density_of_valence_states_at_300_K_per_cm3": 1.1e+20, "distance_to_the_next_valence_band_of_its_spin_eV": 0.23}, "ground_state": {"method": "r²SCAN+U", "program": "dft", "energy_above_hull_meV_per_atom": 92, "magnetic_order": "antiferromagnetic"}, "notes_on_the_results": {"notes": ["Electrons: 5.54 mₑ along a, 13.0 along b and 250 along c, with a harmonic mean of 11.5. Their density-of-states mass, with all bands and valleys, is 11.6 mₑ. At the edge's own wavevector, the next band of its spin lies 1.24 eV higher. Among the states within 0.1 eV of the edge, that vertical distance falls to about 1.18 eV.", "The magnetic cell is twice as large as the crystal's primitive cell. That folds the bands, so the next band can be the same one, brought from another wavevector."], "on_the_method": {"known_error": "We have no test on magnets or on bands as narrow as its electrons' and holes', whose masses depend strongly on the functional and the U, and whose real carriers often hop as small polarons."}}, "run_times": {"this_property": ["r²SCAN+U single point with band energies, 4 runs (24 atoms, 128 k-points, spin-polarised): from 43 s (bands at 101 k-points) to 83 s (bands at 320 k-points) on 16 vCPUs (AMD EPYC), summing to 4.2 min.", "BoltzTraP2, band interpolation and Boltzmann transport (24 atoms, 6 bands, 356 irreducible k-points): 4 s on 4 vCPUs (AMD EPYC).", "Together these used 68 vCPU-minutes."]}}